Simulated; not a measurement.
{"formula": "Sc2SiO5", "space_group": "I4_1/amd", "property": "band gap under pressure", "method": {"name": "r²SCAN, from cells of slightly less and more volume with the shape and atoms relaxed, at 0 K", "program": "dft", "known_error": "In our tests of r²SCAN on nine mostly stiff crystals without moments, the gap's dE/d ln V was on average 1.0 eV from the measured one and its dE/dP 7 meV per GPa, though a soft crystal's error per GPa can be many times that."}, "notes": ["The remaining notes are on the crystal's structure and ground state.", "The gap in r²SCAN is typically 20 to 30% too narrow, by our tests."], "structure": {"origin_choice": 2, "cell": {"a": 5.586, "c": 12.716}, "sites": [["Sc", "8c", 0, 0, 0], ["Si", "4b", 0, 0.25, 0.375], ["O", "4a", 0, 0.75, 0.125], ["O", "16h", 0, 0.0025, 0.3062]], "relaxed_in": "r²SCAN", "starting_structure": "a calculated one from the Alexandria database"}, "values": {"gap_slope_with_pressure_meV_per_GPa": 13.2, "gap_slope_with_log_volume_eV": -2.3, "least_direct_gap_slope_with_log_volume_eV": -2.6, "hydrostatic_bulk_modulus_GPa": 174}, "ground_state": {"method": "r²SCAN", "program": "dft", "energy_above_hull_meV_per_atom": 65, "band_gap_eV": 3.23, "magnetic_order": "none"}, "notes_on_the_results": {"notes": ["With 2% less and more volume (steps of 0.02 in ln V), and the shape and atoms relaxed, the pressure changes by +3.62 and −3.35 GPa, which is a bulk modulus of 174 GPa. Each 1% of volume changes a by 0.24% and c by 0.52%.", "The r²SCAN gap changes by +44 meV when squeezed and by −48 meV when stretched, so dE/d ln V is −2.30 eV and dE/dP is 13.2 meV per GPa.", "The least direct gap changes by +50 meV when squeezed and by −54 meV when stretched, so its dE/d ln V is −2.60 eV and its dE/dP is 14.9 meV per GPa.", "The remaining notes are on the crystal's structure and ground state.", "Another structure of this formula, one from the Materials Project in space group C2/c, lies 49 meV per atom below the crystal."]}, "run_times": {"this_property": ["r²SCAN relaxation in a fixed cell, 5 runs (16 atoms, 200 k-points): from 7 s (2 steps) to 11 s (3 steps) on 16 vCPUs (AMD EPYC), summing to 41 s.", "r²SCAN single point with band energies, 3 runs (16 atoms, 75 k-points): from 12 s (bands at 40 k-points) to 14 s (bands at 37 k-points) on 4 vCPUs (AMD EPYC), summing to 39 s.", "Together these used 14 vCPU-minutes."]}}